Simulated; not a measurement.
{"series": "Thermal ALD on Cu(111) with O2 and then NH3", "what_changes": "the metal's precursor", "about": "These values are gathered from the members' own records, and the series may have further members that aren't given here. A pair of members is compared in the methods that have both. The methods disagree on it if two put it in opposite orders, each by more than any stated margin, and it's otherwise too close to tell if one is within that margin. Signs are counted likewise. A percentage is null where the mean size is within the margin. Agreement between methods doesn't show that they're right.", "quantities": [{"quantity": "the lowest temperature at which the film grows, limited or not, in K", "methods_and_checks": ["Our own mean-field simulations of thermal ALD on one face of the film, every 25 °C from 50 to 650 °C, with rate constants from plane-wave DFT: rev-vdW-DF2's structures and vibrations, and each functional's single points. The model has only the film's own surface and buries free carbon only where a quantity says so, so it can miss the decomposition that ends a real window. It assumes that by-products never return, so that an uphill cycle can run, that a dose of Si or B limits itself, and that just one layer of a compound film can react in a cycle, and mixes freely. It also assumes that H and a co-reactant's own species don't crowd the precursor's, though in DFT's layers they do. Many windows rest on that, so a note gives rev-vdW-DF2's value with shared crowding where it differs. Each cycle has its own list of steps, whose choice can change a carbon-bearing precursor's growth hundreds of times, and decide whether there is any. A full layer can jam, since a step's products need their whole size in it, which can give a false lack of growth. Growth counts as the film's where it's near its composition, the precursor doesn't go on depositing with its residues, and no one foreign solid stays favoured, with over one atom a nm² of its foreign elements on the face, through all the doses (in unlimited growth, the precursor's) of the last cycle, or of most of the last ones where they swing. One usually is after some dose, so a real film may be impure. Growth doesn't count as self-limited where a longer dose of the precursor, or of a co-reactant with Al or Zn, was found to raise the deposit steeply, to several layers. All four functionals put every checked deposition from a halide, a carbonyl or RuO4 too far uphill, by about half of its enthalpy's mean size, so a lack of growth, or etching, may be false even where they agree. This model missed our pass mark against published processes (70% of each outcome right, and temperatures within 50 K, better than guessing their median and 75% in order). So did an earlier version, whose cases guided its changes. It ran at its own doses, on flat faces, and is fitted to no case, but wasn't built blind to any. Growth counted, self-limited or not, at any temperature that the paper tried, unless one foreign solid stayed favoured. The figures are rev-vdW-DF2's. Its new cases are too few for a pass. Of 6 processes that grew the metal, it grew it in 3, but all of those are just old cases with one more dose. In 6 that grew an oxide or a nitride, it grew no metal, but nothing else either. For 7 precursors, its temperatures of decomposition were a mean 219 K from the published ones (42% of the absolute temperature; +162 K with its sign), or 120 K (23%; +40 K) if their carbon can become graphite, against 85 K for guessing their median. Many of the published ones are only upper bounds, and one is disputed. On the old cases, which are no test of the changes, it grew the metal in 19 of the 24 that did (RPBE in 4, and rev-vdW-DF2 in 2 if every adsorbate crowds every other), and wrongly in 3 of the 11 that didn't. It was off by 78 K (16%; +58 K) in 18 lowest reported temperatures of growth, against 47 K for guessing, and by 267 K (50%; +255 K) in 8 of decomposition, or 126 K (24%; +37 K) with graphite, against 86 K. Temperatures outside 50 to 650 °C count as those ends, and without graphite 9 of the 15 precursors didn't decompose below 650 °C. Most of the processes that grew the metal burn the ligands of Ru, Rh or Ir, and none confirms the model's growth from a chloride, or of a silicide or an aluminide. The model also missed our pass mark on published processes for Co, Cu, Ni, Pt, W and four nitrides, with no silicide or aluminide among them. They were listed beforehand, but the model was then changed after runs on closely related cycles, and a few weren't calculated. In rev-vdW-DF2 it grew the metal in 13 of 15 that did (7 if every adsorbate crowds every other, and 4 in RPBE), though two of those were only a Cu precursor's own decomposition. The count stayed at 13 until more of nitrogen's steps were added, which made it 14, but that came after these results had been seen, so the gain is no test. It grew the metal in just 2 of 12 more that had been set aside as poorer tests. It grew a conducting nitride in 2 of 10 that did, and only from 450 °C. Of 28 that gave an oxide, another nitride or nothing, it wrongly grew the conductor in 11 (4 with that crowding), and nothing in 14. With O₂ or O₃ as the only co-reactant, all 12 processes of Co, Cu, Ni and W really gave oxides, but it gave the metal in 7. It was off by a mean 122 K (23% of the absolute temperature; +89 K with its sign) in 11 lowest reported temperatures of growth, most of all on the nitrides, against 79 K for guessing their median. In 11 temperatures of decomposition, many only bounds and none on Cu or Ni, it was off by 264 K (51%; +264 K), or 135 K (26%; +84 K) with graphite, against 66 K. Those figures count as 650 °C the 2 that didn't grow below that, and the 7 that didn't decompose (1 with graphite)."], "members": [{"member": "Cu(P(CH3)3)(acac)", "note": "None up to 923 K in r²SCAN+rVV10 and RPBE. The cycles already deposit from 348 K in rev-vdW-DF2 (solid C), 373 K in r²SCAN+rVV10 (solid C) and 348 K in optB88-vdW (solid C), and only the favouring of that solid keeps this from counting. How much of it would form wasn't calculated. At 275 °C rev-vdW-DF2 favours solid C after Cu(P(CH3)3)(acac), by 1.24 eV an atom; and CuO after O2, by 0.35 eV an atom. The model keeps such atoms on top, for another dose to remove, so a real film may be less pure, or that solid. At 250 to 275 °C in rev-vdW-DF2; 275 °C in optB88-vdW the deposit rises in step with the precursor's dose, though the precursor alone deposits almost nothing. That run has only the shared steps, and may crowd the precursor's own O, N or Si differently, so either result may be false. The precursor's carbon has no sink in the model's main runs, so any that stays shuts the face, and limits the growth by assumption. A lack of deposition by the precursor alone, or a window's upper end, is therefore no sign that it's stable. In the other limit, if its carbon can also become graphite with no barrier, which may be too easy, the precursor alone first goes on depositing at 50 °C in rev-vdW-DF2. Near or below the simulated amounts of CN*, NH* and O*, DFT's layers rebuild the face or react, so their saturation is unsure, and a real face may go on reacting.", "optB88-vdW": 523.0}, {"member": "Cu(P(CH3)3)Cp", "note": "None up to 923 K in RPBE. The cycles already deposit from 423 K in rev-vdW-DF2 (solid C), 423 K in r²SCAN+rVV10 (solid C) and 398 K in optB88-vdW (solid C), and only the favouring of that solid keeps this from counting. How much of it would form wasn't calculated. At 350 °C rev-vdW-DF2 favours solid C after Cu(P(CH3)3)Cp, by 1.35 eV an atom; and CuO after O2, by 0.30 eV an atom. The model keeps such atoms on top, for another dose to remove, so a real film may be less pure, or that solid. As the precursor lands, a ligand already lets go of much of its hold on the metal, so its binding includes that, and its first barriers aren't those of the whole molecule. Whether a search finds such a form is partly chance, and can make similar precursors' binding differ by over 2 eV. The precursor's carbon has no sink in the model's main runs, so any that stays shuts the face, and limits the growth by assumption. A lack of deposition by the precursor alone, or a window's upper end, is therefore no sign that it's stable. In the other limit, if its carbon can also become graphite with no barrier, which may be too easy, the precursor alone first goes on depositing at 400 °C in rev-vdW-DF2. Near or below the simulated amounts of CN*, NH* and O*, DFT's layers rebuild the face or react, so their saturation is unsure, and a real face may go on reacting.", "optB88-vdW": 498.0}, {"member": "Cu(acac)2", "note": "None up to 923 K in RPBE. With shared crowding, 498 K. The cycles already deposit from 348 K in rev-vdW-DF2 (solid C), 373 K in r²SCAN+rVV10 (solid C) and 373 K in optB88-vdW (solid C), and only the favouring of that solid keeps this from counting. How much of it would form wasn't calculated. At 250 °C rev-vdW-DF2 favours solid C after Cu(acac)2, by 1.32 eV an atom; and CuO after O2, by 0.36 eV an atom. The model keeps such atoms on top, for another dose to remove, so a real film may be less pure, or that solid. At 275 to 325 °C in rev-vdW-DF2; 300 to 350 °C in r²SCAN+rVV10; 300 to 350 °C in optB88-vdW the deposit rises in step with the precursor's dose, though the precursor alone deposits almost nothing. That run has only the shared steps, and may crowd the precursor's own O, N or Si differently, so either result may be false. As the precursor lands, a ligand already lets go of much of its hold on the metal, so its binding includes that, and its first barriers aren't those of the whole molecule. Whether a search finds such a form is partly chance, and can make similar precursors' binding differ by over 2 eV. The precursor's carbon has no sink in the model's main runs, so any that stays shuts the face, and limits the growth by assumption. A lack of deposition by the precursor alone, or a window's upper end, is therefore no sign that it's stable. In the other limit, if its carbon can also become graphite with no barrier, which may be too easy, the precursor alone first goes on depositing at 450 °C in rev-vdW-DF2. Near or below the simulated amounts of CN*, NH* and O*, DFT's layers rebuild the face or react, so their saturation is unsure, and a real face may go on reacting.", "rev-vdW-DF2": 398.0, "r²SCAN+rVV10": 398.0, "optB88-vdW": 398.0}, {"member": "Cu(dmap)2", "note": "None up to 923 K in RPBE. With shared crowding, 498 K. The cycles already deposit from 373 K in r²SCAN+rVV10 (solid Cu3N), and only the favouring of that solid keeps this from counting. How much of it would form wasn't calculated. The model keeps such atoms on top, for another dose to remove, so a real film may be less pure, or that solid. Published ALD with this precursor runs at 80 to 175 °C, so any deposition by itself there, and the unlimited growth that follows from it, are probably false. As the precursor lands, a ligand already lets go of much of its hold on the metal, so its binding includes that, and its first barriers aren't those of the whole molecule. Whether a search finds such a form is partly chance, and can make similar precursors' binding differ by over 2 eV. The precursor's carbon has no sink in the model's main runs, so any that stays shuts the face, and limits the growth by assumption. A lack of deposition by the precursor alone, or a window's upper end, is therefore no sign that it's stable. In the other limit, if its carbon can also become graphite with no barrier, which may be too easy, the precursor alone first goes on depositing at 50 °C in rev-vdW-DF2. Near or below the simulated amounts of NH* and O*, DFT's layers rebuild the face or react, so their saturation is unsure, and a real face may go on reacting.", "rev-vdW-DF2": 373.0, "r²SCAN+rVV10": 398.0, "optB88-vdW": 398.0}, {"member": "Cu(hfac)(cod)", "note": "None up to 923 K in RPBE. The cycles already deposit from 373 K in rev-vdW-DF2 (solid C), 398 K in r²SCAN+rVV10 (solid C) and 423 K in optB88-vdW (solid C), and only the favouring of that solid keeps this from counting. How much of it would form wasn't calculated. At 350 °C rev-vdW-DF2 favours solid C after Cu(hfac)(cod), by 1.54 eV an atom; and C after O2, by 2.12 eV an atom. The model keeps such atoms on top, for another dose to remove, so a real film may be less pure, or that solid. As the precursor lands, a ligand already lets go of much of its hold on the metal, so its binding includes that, and its first barriers aren't those of the whole molecule. Whether a search finds such a form is partly chance, and can make similar precursors' binding differ by over 2 eV. The precursor's carbon has no sink in the model's main runs, so any that stays shuts the face, and limits the growth by assumption. A lack of deposition by the precursor alone, or a window's upper end, is therefore no sign that it's stable. In the other limit, if its carbon can also become graphite with no barrier, which may be too easy, the precursor alone first goes on depositing at 50 °C in rev-vdW-DF2. Growth counts as self-limited at 175 to 650 °C in rev-vdW-DF2; 175 to 650 °C in r²SCAN+rVV10; 350 to 650 °C in optB88-vdW, though it's unlimited at a lower temperature. Only thresholds tell the two apart, so it may still rise in step with the dose. Such swings need the model's uniform layer, and may not be real. Near or below the simulated amounts of NH* and O*, DFT's layers rebuild the face or react, so their saturation is unsure, and a real face may go on reacting.", "r²SCAN+rVV10": 598.0}, {"member": "Cu(hfac)(vtms)", "note": "None up to 923 K in RPBE. How much of it would form wasn't calculated. At 300 °C rev-vdW-DF2 favours solid C after Cu(hfac)(vtms), by 1.77 eV an atom; and CuO after O2, by 0.33 eV an atom; and C after NH3, by 0.71 eV an atom. The model keeps such atoms on top, for another dose to remove, so a real film may be less pure, or that solid. The precursor's carbon has no sink in the model's main runs, so any that stays shuts the face, and limits the growth by assumption. A lack of deposition by the precursor alone, or a window's upper end, is therefore no sign that it's stable. In the other limit, if its carbon can also become graphite with no barrier, which may be too easy, the precursor alone still stops up to 650 °C in rev-vdW-DF2. Other residues, or fragments that don't reach bare C, can still shut the face, so that is no sign of stability either. Such swings need the model's uniform layer, and may not be real. Near or below the simulated amounts of NH* and O*, DFT's layers rebuild the face or react, so their saturation is unsure, and a real face may go on reacting.", "r²SCAN+rVV10": 598.0, "optB88-vdW": 498.0}, {"member": "Cu(hfac)2", "note": "None up to 923 K in RPBE. With shared crowding, 623 K. How much of it would form wasn't calculated. At 400 °C rev-vdW-DF2 favours solid C after Cu(hfac)2, by 1.39 eV an atom; and C after O2, by 2.07 eV an atom. The model keeps such atoms on top, for another dose to remove, so a real film may be less pure, or that solid. As the precursor lands, a ligand already lets go of much of its hold on the metal, so its binding includes that, and its first barriers aren't those of the whole molecule. Whether a search finds such a form is partly chance, and can make similar precursors' binding differ by over 2 eV. The precursor's carbon has no sink in the model's main runs, so any that stays shuts the face, and limits the growth by assumption. A lack of deposition by the precursor alone, or a window's upper end, is therefore no sign that it's stable. In the other limit, if its carbon can also become graphite with no barrier, which may be too easy, the precursor alone still stops up to 650 °C in rev-vdW-DF2. Other residues, or fragments that don't reach bare C, can still shut the face, so that is no sign of stability either. Such swings need the model's uniform layer, and may not be real. Near or below the simulated amounts of NH* and O*, DFT's layers rebuild the face or react, so their saturation is unsure, and a real face may go on reacting."}, {"member": "[Cu(Me-amd)]2", "note": "The cycles already deposit from 348 K in rev-vdW-DF2 (solid Cu3N), 398 K in r²SCAN+rVV10 (solid Cu3N) and 373 K in optB88-vdW (solid Cu3N), and only the favouring of that solid keeps this from counting. How much of it would form wasn't calculated. As the precursor lands, a ligand already lets go of much of its hold on the metal, so its binding includes that, and its first barriers aren't those of the whole molecule. Whether a search finds such a form is partly chance, and can make similar precursors' binding differ by over 2 eV. The precursor's carbon has no sink in the model's main runs, so any that stays shuts the face, and limits the growth by assumption. A lack of deposition by the precursor alone, or a window's upper end, is therefore no sign that it's stable. Near or below the simulated amounts of NH* and N*, DFT's layers rebuild the face or react, so their saturation is unsure, and a real face may go on reacting.", "r²SCAN+rVV10": 423.0, "RPBE": 698.0}, {"member": "[Cu(iPr-amd)]2", "note": "None up to 923 K in RPBE. The cycles already deposit from 398 K in r²SCAN+rVV10 (solid Cu3N), 398 K in optB88-vdW (solid Cu3N) and 923 K in RPBE (solid C), and only the favouring of that solid keeps this from counting. How much of it would form wasn't calculated. The model keeps such atoms on top, for another dose to remove, so a real film may be less pure, or that solid. As the precursor lands, a ligand already lets go of much of its hold on the metal, so its binding includes that, and its first barriers aren't those of the whole molecule. Whether a search finds such a form is partly chance, and can make similar precursors' binding differ by over 2 eV. The precursor's carbon has no sink in the model's main runs, so any that stays shuts the face, and limits the growth by assumption. A lack of deposition by the precursor alone, or a window's upper end, is therefore no sign that it's stable. In the other limit, if its carbon can also become graphite with no barrier, which may be too easy, the precursor alone first goes on depositing at 50 °C in rev-vdW-DF2. Near or below the simulated amounts of NH* and O*, DFT's layers rebuild the face or react, so their saturation is unsure, and a real face may go on reacting.", "rev-vdW-DF2": 398.0, "r²SCAN+rVV10": 423.0, "optB88-vdW": 423.0}, {"member": "[CuCl]3", "note": "None up to 923 K in RPBE. The cycles already deposit from 548 K in RPBE (solid Cu3N), and only the favouring of that solid keeps this from counting. How much of it would form wasn't calculated. At 350 °C rev-vdW-DF2 favours solid CuO after O2, by 0.27 eV an atom. The model keeps such atoms on top, for another dose to remove, so a real film may be less pure, or that solid. For this halide the functionals may err downhill. rev-vdW-DF2's enthalpy of 1/4 [CuCl]4(g) → Cu(s) + 1/2 Cl2(g) at 25 °C is 0.72 eV, 28% under ωB97M-V's 1.00 (which uses the metal's measured sublimation), and optB88-vdW's is near it. So their growth, above all by the precursor alone, may be false or begin too cold. In rev-vdW-DF2 CuCl's dose is over 10,000 times its vapour pressure at 50 °C, so it would probably just condense there. The model doesn't let it, so any growth there may be false. Near or below the simulated amounts of NH* and N*, DFT's layers rebuild the face or react, so their saturation is unsure, and a real face may go on reacting.", "rev-vdW-DF2": 548.0, "optB88-vdW": 523.0}, {"member": "[CuI]3", "note": "With shared crowding, 398 K. How much of it would form wasn't calculated. At 300 °C rev-vdW-DF2 favours solid CuO after O2, by 0.33 eV an atom. The model keeps such atoms on top, for another dose to remove, so a real film may be less pure, or that solid. For this halide the functionals may err downhill. rev-vdW-DF2's enthalpy of 1/4 [CuI]4(g) → Cu(s) + 1/2 I2(g) at 25 °C is 0.16 eV, 62% under ωB97M-V's 0.42 (which uses the metal's measured sublimation), and optB88-vdW's is near it. So their growth, above all by the precursor alone, may be false or begin too cold. In rev-vdW-DF2 CuI's dose is over 10,000 times its vapour pressure at 50 to 175 °C, so it would probably just condense there. The model doesn't let it, so any growth there may be false. Near or below the simulated amounts of NH*, N* and O*, DFT's layers rebuild the face or react, so their saturation is unsure, and a real face may go on reacting.", "r²SCAN+rVV10": 498.0, "optB88-vdW": 523.0}]}, {"quantity": "the lowest temperature at which the precursor by itself goes on depositing its metal, or a carbide, nitride, oxide or phosphide of it, in K", "methods_and_checks": ["Our own mean-field simulations of thermal ALD on one face of the film, every 25 °C from 50 to 650 °C, with rate constants from plane-wave DFT: rev-vdW-DF2's structures and vibrations, and each functional's single points. The model has only the film's own surface and buries free carbon only where a quantity says so, so it can miss the decomposition that ends a real window. It assumes that by-products never return, so that an uphill cycle can run, that a dose of Si or B limits itself, and that just one layer of a compound film can react in a cycle, and mixes freely. It also assumes that H and a co-reactant's own species don't crowd the precursor's, though in DFT's layers they do. Many windows rest on that, so a note gives rev-vdW-DF2's value with shared crowding where it differs. Each cycle has its own list of steps, whose choice can change a carbon-bearing precursor's growth hundreds of times, and decide whether there is any. A full layer can jam, since a step's products need their whole size in it, which can give a false lack of growth. Growth counts as the film's where it's near its composition, the precursor doesn't go on depositing with its residues, and no one foreign solid stays favoured, with over one atom a nm² of its foreign elements on the face, through all the doses (in unlimited growth, the precursor's) of the last cycle, or of most of the last ones where they swing. One usually is after some dose, so a real film may be impure. Growth doesn't count as self-limited where a longer dose of the precursor, or of a co-reactant with Al or Zn, was found to raise the deposit steeply, to several layers. All four functionals put every checked deposition from a halide, a carbonyl or RuO4 too far uphill, by about half of its enthalpy's mean size, so a lack of growth, or etching, may be false even where they agree. This model missed our pass mark against published processes (70% of each outcome right, and temperatures within 50 K, better than guessing their median and 75% in order). So did an earlier version, whose cases guided its changes. It ran at its own doses, on flat faces, and is fitted to no case, but wasn't built blind to any. Growth counted, self-limited or not, at any temperature that the paper tried, unless one foreign solid stayed favoured. The figures are rev-vdW-DF2's. Its new cases are too few for a pass. Of 6 processes that grew the metal, it grew it in 3, but all of those are just old cases with one more dose. In 6 that grew an oxide or a nitride, it grew no metal, but nothing else either. For 7 precursors, its temperatures of decomposition were a mean 219 K from the published ones (42% of the absolute temperature; +162 K with its sign), or 120 K (23%; +40 K) if their carbon can become graphite, against 85 K for guessing their median. Many of the published ones are only upper bounds, and one is disputed. On the old cases, which are no test of the changes, it grew the metal in 19 of the 24 that did (RPBE in 4, and rev-vdW-DF2 in 2 if every adsorbate crowds every other), and wrongly in 3 of the 11 that didn't. It was off by 78 K (16%; +58 K) in 18 lowest reported temperatures of growth, against 47 K for guessing, and by 267 K (50%; +255 K) in 8 of decomposition, or 126 K (24%; +37 K) with graphite, against 86 K. Temperatures outside 50 to 650 °C count as those ends, and without graphite 9 of the 15 precursors didn't decompose below 650 °C. Most of the processes that grew the metal burn the ligands of Ru, Rh or Ir, and none confirms the model's growth from a chloride, or of a silicide or an aluminide. The model also missed our pass mark on published processes for Co, Cu, Ni, Pt, W and four nitrides, with no silicide or aluminide among them. They were listed beforehand, but the model was then changed after runs on closely related cycles, and a few weren't calculated. In rev-vdW-DF2 it grew the metal in 13 of 15 that did (7 if every adsorbate crowds every other, and 4 in RPBE), though two of those were only a Cu precursor's own decomposition. The count stayed at 13 until more of nitrogen's steps were added, which made it 14, but that came after these results had been seen, so the gain is no test. It grew the metal in just 2 of 12 more that had been set aside as poorer tests. It grew a conducting nitride in 2 of 10 that did, and only from 450 °C. Of 28 that gave an oxide, another nitride or nothing, it wrongly grew the conductor in 11 (4 with that crowding), and nothing in 14. With O₂ or O₃ as the only co-reactant, all 12 processes of Co, Cu, Ni and W really gave oxides, but it gave the metal in 7. It was off by a mean 122 K (23% of the absolute temperature; +89 K with its sign) in 11 lowest reported temperatures of growth, most of all on the nitrides, against 79 K for guessing their median. In 11 temperatures of decomposition, many only bounds and none on Cu or Ni, it was off by 264 K (51%; +264 K), or 135 K (26%; +84 K) with graphite, against 66 K. Those figures count as 650 °C the 2 that didn't grow below that, and the 7 that didn't decompose (1 with graphite)."], "members": [{"member": "Cu(P(CH3)3)(acac)", "note": "No temperature can be given in RPBE. Perhaps lower in rev-vdW-DF2, r²SCAN+rVV10 and optB88-vdW. At 250 to 275 °C in rev-vdW-DF2; 275 °C in optB88-vdW the deposit rises in step with the precursor's dose, though the precursor alone deposits almost nothing. That run has only the shared steps, and may crowd the precursor's own O, N or Si differently, so either result may be false. The precursor's carbon has no sink in the model's main runs, so any that stays shuts the face, and limits the growth by assumption. A lack of deposition by the precursor alone, or a window's upper end, is therefore no sign that it's stable. In the other limit, if its carbon can also become graphite with no barrier, which may be too easy, the precursor alone first goes on depositing at 50 °C in rev-vdW-DF2. Near or below the simulated amounts of O*, DFT's layers rebuild the face or react, so their saturation is unsure, and a real face may go on reacting.", "rev-vdW-DF2": 323.0, "r²SCAN+rVV10": 323.0, "optB88-vdW": 323.0}, {"member": "Cu(P(CH3)3)Cp", "note": "No temperature can be given in rev-vdW-DF2, r²SCAN+rVV10, optB88-vdW and RPBE. As the precursor lands, a ligand already lets go of much of its hold on the metal, so its binding includes that, and its first barriers aren't those of the whole molecule. Whether a search finds such a form is partly chance, and can make similar precursors' binding differ by over 2 eV. The precursor's carbon has no sink in the model's main runs, so any that stays shuts the face, and limits the growth by assumption. A lack of deposition by the precursor alone, or a window's upper end, is therefore no sign that it's stable. In the other limit, if its carbon can also become graphite with no barrier, which may be too easy, the precursor alone first goes on depositing at 400 °C in rev-vdW-DF2."}, {"member": "Cu(acac)2", "note": "No temperature can be given in RPBE. With shared crowding, none. At 275 to 325 °C in rev-vdW-DF2; 300 to 350 °C in r²SCAN+rVV10; 300 to 350 °C in optB88-vdW the deposit rises in step with the precursor's dose, though the precursor alone deposits almost nothing. That run has only the shared steps, and may crowd the precursor's own O, N or Si differently, so either result may be false. As the precursor lands, a ligand already lets go of much of its hold on the metal, so its binding includes that, and its first barriers aren't those of the whole molecule. Whether a search finds such a form is partly chance, and can make similar precursors' binding differ by over 2 eV. The precursor's carbon has no sink in the model's main runs, so any that stays shuts the face, and limits the growth by assumption. A lack of deposition by the precursor alone, or a window's upper end, is therefore no sign that it's stable. In the other limit, if its carbon can also become graphite with no barrier, which may be too easy, the precursor alone first goes on depositing at 450 °C in rev-vdW-DF2. Near or below the simulated amounts of O*, DFT's layers rebuild the face or react, so their saturation is unsure, and a real face may go on reacting.", "rev-vdW-DF2": 923.0, "r²SCAN+rVV10": 923.0, "optB88-vdW": 923.0}, {"member": "Cu(dmap)2", "note": "No temperature can be given in RPBE. Perhaps lower in rev-vdW-DF2, r²SCAN+rVV10 and optB88-vdW. Published ALD with this precursor runs at 80 to 175 °C, so any deposition by itself there, and the unlimited growth that follows from it, are probably false. As the precursor lands, a ligand already lets go of much of its hold on the metal, so its binding includes that, and its first barriers aren't those of the whole molecule. Whether a search finds such a form is partly chance, and can make similar precursors' binding differ by over 2 eV. The precursor's carbon has no sink in the model's main runs, so any that stays shuts the face, and limits the growth by assumption. A lack of deposition by the precursor alone, or a window's upper end, is therefore no sign that it's stable. In the other limit, if its carbon can also become graphite with no barrier, which may be too easy, the precursor alone first goes on depositing at 50 °C in rev-vdW-DF2. Near or below the simulated amounts of NH* and O*, DFT's layers rebuild the face or react, so their saturation is unsure, and a real face may go on reacting.", "rev-vdW-DF2": 323.0, "r²SCAN+rVV10": 323.0, "optB88-vdW": 323.0}, {"member": "Cu(hfac)(cod)", "note": "No temperature can be given in RPBE. Perhaps lower in rev-vdW-DF2, r²SCAN+rVV10 and optB88-vdW. As the precursor lands, a ligand already lets go of much of its hold on the metal, so its binding includes that, and its first barriers aren't those of the whole molecule. Whether a search finds such a form is partly chance, and can make similar precursors' binding differ by over 2 eV. The precursor's carbon has no sink in the model's main runs, so any that stays shuts the face, and limits the growth by assumption. A lack of deposition by the precursor alone, or a window's upper end, is therefore no sign that it's stable. In the other limit, if its carbon can also become graphite with no barrier, which may be too easy, the precursor alone first goes on depositing at 50 °C in rev-vdW-DF2. Near or below the simulated amounts of O*, DFT's layers rebuild the face or react, so their saturation is unsure, and a real face may go on reacting.", "rev-vdW-DF2": 323.0, "r²SCAN+rVV10": 323.0, "optB88-vdW": 323.0}, {"member": "Cu(hfac)(vtms)", "note": "No temperature can be given in rev-vdW-DF2, r²SCAN+rVV10, optB88-vdW and RPBE. The precursor's carbon has no sink in the model's main runs, so any that stays shuts the face, and limits the growth by assumption. A lack of deposition by the precursor alone, or a window's upper end, is therefore no sign that it's stable. In the other limit, if its carbon can also become graphite with no barrier, which may be too easy, the precursor alone still stops up to 650 °C in rev-vdW-DF2. Other residues, or fragments that don't reach bare C, can still shut the face, so that is no sign of stability either. Near or below the simulated amounts of O*, DFT's layers rebuild the face or react, so their saturation is unsure, and a real face may go on reacting."}, {"member": "Cu(hfac)2", "note": "No temperature can be given in rev-vdW-DF2, r²SCAN+rVV10, optB88-vdW and RPBE. As the precursor lands, a ligand already lets go of much of its hold on the metal, so its binding includes that, and its first barriers aren't those of the whole molecule. Whether a search finds such a form is partly chance, and can make similar precursors' binding differ by over 2 eV. The precursor's carbon has no sink in the model's main runs, so any that stays shuts the face, and limits the growth by assumption. A lack of deposition by the precursor alone, or a window's upper end, is therefore no sign that it's stable. In the other limit, if its carbon can also become graphite with no barrier, which may be too easy, the precursor alone still stops up to 650 °C in rev-vdW-DF2. Other residues, or fragments that don't reach bare C, can still shut the face, so that is no sign of stability either. Near or below the simulated amounts of O*, DFT's layers rebuild the face or react, so their saturation is unsure, and a real face may go on reacting."}, {"member": "[Cu(Me-amd)]2", "note": "As the precursor lands, a ligand already lets go of much of its hold on the metal, so its binding includes that, and its first barriers aren't those of the whole molecule. Whether a search finds such a form is partly chance, and can make similar precursors' binding differ by over 2 eV. The precursor's carbon has no sink in the model's main runs, so any that stays shuts the face, and limits the growth by assumption. A lack of deposition by the precursor alone, or a window's upper end, is therefore no sign that it's stable. Near or below the simulated amounts of NH* and N*, DFT's layers rebuild the face or react, so their saturation is unsure, and a real face may go on reacting.", "rev-vdW-DF2": 398.0, "r²SCAN+rVV10": 348.0, "optB88-vdW": 398.0, "RPBE": 698.0}, {"member": "[Cu(iPr-amd)]2", "note": "No temperature can be given in RPBE. Perhaps lower in rev-vdW-DF2, r²SCAN+rVV10 and optB88-vdW. As the precursor lands, a ligand already lets go of much of its hold on the metal, so its binding includes that, and its first barriers aren't those of the whole molecule. Whether a search finds such a form is partly chance, and can make similar precursors' binding differ by over 2 eV. The precursor's carbon has no sink in the model's main runs, so any that stays shuts the face, and limits the growth by assumption. A lack of deposition by the precursor alone, or a window's upper end, is therefore no sign that it's stable. In the other limit, if its carbon can also become graphite with no barrier, which may be too easy, the precursor alone first goes on depositing at 50 °C in rev-vdW-DF2. Near or below the simulated amounts of NH*, DFT's layers rebuild the face or react, so their saturation is unsure, and a real face may go on reacting.", "rev-vdW-DF2": 323.0, "r²SCAN+rVV10": 323.0, "optB88-vdW": 323.0}, {"member": "[CuCl]3", "note": "None up to 923 K in RPBE. For this halide the functionals may err downhill. rev-vdW-DF2's enthalpy of 1/4 [CuCl]4(g) → Cu(s) + 1/2 Cl2(g) at 25 °C is 0.72 eV, 28% under ωB97M-V's 1.00 (which uses the metal's measured sublimation), and optB88-vdW's is near it. So their growth, above all by the precursor alone, may be false or begin too cold. In rev-vdW-DF2 CuCl's dose is over 10,000 times its vapour pressure at 50 °C, so it would probably just condense there. The model doesn't let it, so any growth there may be false.", "rev-vdW-DF2": 773.0, "r²SCAN+rVV10": 798.0, "optB88-vdW": 798.0}, {"member": "[CuI]3", "note": "For this halide the functionals may err downhill. rev-vdW-DF2's enthalpy of 1/4 [CuI]4(g) → Cu(s) + 1/2 I2(g) at 25 °C is 0.16 eV, 62% under ωB97M-V's 0.42 (which uses the metal's measured sublimation), and optB88-vdW's is near it. So their growth, above all by the precursor alone, may be false or begin too cold. In rev-vdW-DF2 CuI's dose is over 10,000 times its vapour pressure at 50 to 175 °C, so it would probably just condense there. The model doesn't let it, so any growth there may be false.", "rev-vdW-DF2": 598.0, "optB88-vdW": 598.0, "RPBE": 548.0}]}, {"quantity": "the lowest temperature at which one dose of the precursor by itself leaves a C atom a nm² in broken ligands, in K", "methods_and_checks": ["Our own mean-field simulations of thermal ALD on one face of the film, every 25 °C from 50 to 650 °C, with rate constants from plane-wave DFT: rev-vdW-DF2's structures and vibrations, and each functional's single points. The model has only the film's own surface and buries free carbon only where a quantity says so, so it can miss the decomposition that ends a real window. It assumes that by-products never return, so that an uphill cycle can run, that a dose of Si or B limits itself, and that just one layer of a compound film can react in a cycle, and mixes freely. It also assumes that H and a co-reactant's own species don't crowd the precursor's, though in DFT's layers they do. Many windows rest on that, so a note gives rev-vdW-DF2's value with shared crowding where it differs. Each cycle has its own list of steps, whose choice can change a carbon-bearing precursor's growth hundreds of times, and decide whether there is any. A full layer can jam, since a step's products need their whole size in it, which can give a false lack of growth. Growth counts as the film's where it's near its composition, the precursor doesn't go on depositing with its residues, and no one foreign solid stays favoured, with over one atom a nm² of its foreign elements on the face, through all the doses (in unlimited growth, the precursor's) of the last cycle, or of most of the last ones where they swing. One usually is after some dose, so a real film may be impure. Growth doesn't count as self-limited where a longer dose of the precursor, or of a co-reactant with Al or Zn, was found to raise the deposit steeply, to several layers. All four functionals put every checked deposition from a halide, a carbonyl or RuO4 too far uphill, by about half of its enthalpy's mean size, so a lack of growth, or etching, may be false even where they agree. This model missed our pass mark against published processes (70% of each outcome right, and temperatures within 50 K, better than guessing their median and 75% in order). So did an earlier version, whose cases guided its changes. It ran at its own doses, on flat faces, and is fitted to no case, but wasn't built blind to any. Growth counted, self-limited or not, at any temperature that the paper tried, unless one foreign solid stayed favoured. The figures are rev-vdW-DF2's. Its new cases are too few for a pass. Of 6 processes that grew the metal, it grew it in 3, but all of those are just old cases with one more dose. In 6 that grew an oxide or a nitride, it grew no metal, but nothing else either. For 7 precursors, its temperatures of decomposition were a mean 219 K from the published ones (42% of the absolute temperature; +162 K with its sign), or 120 K (23%; +40 K) if their carbon can become graphite, against 85 K for guessing their median. Many of the published ones are only upper bounds, and one is disputed. On the old cases, which are no test of the changes, it grew the metal in 19 of the 24 that did (RPBE in 4, and rev-vdW-DF2 in 2 if every adsorbate crowds every other), and wrongly in 3 of the 11 that didn't. It was off by 78 K (16%; +58 K) in 18 lowest reported temperatures of growth, against 47 K for guessing, and by 267 K (50%; +255 K) in 8 of decomposition, or 126 K (24%; +37 K) with graphite, against 86 K. Temperatures outside 50 to 650 °C count as those ends, and without graphite 9 of the 15 precursors didn't decompose below 650 °C. Most of the processes that grew the metal burn the ligands of Ru, Rh or Ir, and none confirms the model's growth from a chloride, or of a silicide or an aluminide. The model also missed our pass mark on published processes for Co, Cu, Ni, Pt, W and four nitrides, with no silicide or aluminide among them. They were listed beforehand, but the model was then changed after runs on closely related cycles, and a few weren't calculated. In rev-vdW-DF2 it grew the metal in 13 of 15 that did (7 if every adsorbate crowds every other, and 4 in RPBE), though two of those were only a Cu precursor's own decomposition. The count stayed at 13 until more of nitrogen's steps were added, which made it 14, but that came after these results had been seen, so the gain is no test. It grew the metal in just 2 of 12 more that had been set aside as poorer tests. It grew a conducting nitride in 2 of 10 that did, and only from 450 °C. Of 28 that gave an oxide, another nitride or nothing, it wrongly grew the conductor in 11 (4 with that crowding), and nothing in 14. With O₂ or O₃ as the only co-reactant, all 12 processes of Co, Cu, Ni and W really gave oxides, but it gave the metal in 7. It was off by a mean 122 K (23% of the absolute temperature; +89 K with its sign) in 11 lowest reported temperatures of growth, most of all on the nitrides, against 79 K for guessing their median. In 11 temperatures of decomposition, many only bounds and none on Cu or Ni, it was off by 264 K (51%; +264 K), or 135 K (26%; +84 K) with graphite, against 66 K. Those figures count as 650 °C the 2 that didn't grow below that, and the 7 that didn't decompose (1 with graphite)."], "members": [{"member": "Cu(P(CH3)3)(acac)", "note": "None up to 923 K in RPBE. Perhaps lower in r²SCAN+rVV10. At 250 to 275 °C in rev-vdW-DF2; 275 °C in optB88-vdW the deposit rises in step with the precursor's dose, though the precursor alone deposits almost nothing. That run has only the shared steps, and may crowd the precursor's own O, N or Si differently, so either result may be false. The precursor's carbon has no sink in the model's main runs, so any that stays shuts the face, and limits the growth by assumption. A lack of deposition by the precursor alone, or a window's upper end, is therefore no sign that it's stable. In the other limit, if its carbon can also become graphite with no barrier, which may be too easy, the precursor alone first goes on depositing at 50 °C in rev-vdW-DF2. Near or below the simulated amounts of O*, DFT's layers rebuild the face or react, so their saturation is unsure, and a real face may go on reacting.", "rev-vdW-DF2": 398.0, "r²SCAN+rVV10": 323.0}, {"member": "Cu(P(CH3)3)Cp", "note": "None up to 923 K in RPBE. With shared crowding, 623 K. As the precursor lands, a ligand already lets go of much of its hold on the metal, so its binding includes that, and its first barriers aren't those of the whole molecule. Whether a search finds such a form is partly chance, and can make similar precursors' binding differ by over 2 eV. The precursor's carbon has no sink in the model's main runs, so any that stays shuts the face, and limits the growth by assumption. A lack of deposition by the precursor alone, or a window's upper end, is therefore no sign that it's stable. In the other limit, if its carbon can also become graphite with no barrier, which may be too easy, the precursor alone first goes on depositing at 400 °C in rev-vdW-DF2.", "rev-vdW-DF2": 598.0, "r²SCAN+rVV10": 598.0, "optB88-vdW": 623.0}, {"member": "Cu(acac)2", "note": "None up to 923 K in RPBE. Perhaps lower in r²SCAN+rVV10. At 275 to 325 °C in rev-vdW-DF2; 300 to 350 °C in r²SCAN+rVV10; 300 to 350 °C in optB88-vdW the deposit rises in step with the precursor's dose, though the precursor alone deposits almost nothing. That run has only the shared steps, and may crowd the precursor's own O, N or Si differently, so either result may be false. As the precursor lands, a ligand already lets go of much of its hold on the metal, so its binding includes that, and its first barriers aren't those of the whole molecule. Whether a search finds such a form is partly chance, and can make similar precursors' binding differ by over 2 eV. The precursor's carbon has no sink in the model's main runs, so any that stays shuts the face, and limits the growth by assumption. A lack of deposition by the precursor alone, or a window's upper end, is therefore no sign that it's stable. In the other limit, if its carbon can also become graphite with no barrier, which may be too easy, the precursor alone first goes on depositing at 450 °C in rev-vdW-DF2. Near or below the simulated amounts of O*, DFT's layers rebuild the face or react, so their saturation is unsure, and a real face may go on reacting.", "rev-vdW-DF2": 398.0, "r²SCAN+rVV10": 323.0}, {"member": "Cu(dmap)2", "note": "None up to 923 K in rev-vdW-DF2, optB88-vdW and RPBE. Published ALD with this precursor runs at 80 to 175 °C, so any deposition by itself there, and the unlimited growth that follows from it, are probably false. As the precursor lands, a ligand already lets go of much of its hold on the metal, so its binding includes that, and its first barriers aren't those of the whole molecule. Whether a search finds such a form is partly chance, and can make similar precursors' binding differ by over 2 eV. The precursor's carbon has no sink in the model's main runs, so any that stays shuts the face, and limits the growth by assumption. A lack of deposition by the precursor alone, or a window's upper end, is therefore no sign that it's stable. In the other limit, if its carbon can also become graphite with no barrier, which may be too easy, the precursor alone first goes on depositing at 50 °C in rev-vdW-DF2. Near or below the simulated amounts of NH* and O*, DFT's layers rebuild the face or react, so their saturation is unsure, and a real face may go on reacting.", "r²SCAN+rVV10": 698.0}, {"member": "Cu(hfac)(cod)", "note": "None up to 923 K in RPBE. As the precursor lands, a ligand already lets go of much of its hold on the metal, so its binding includes that, and its first barriers aren't those of the whole molecule. Whether a search finds such a form is partly chance, and can make similar precursors' binding differ by over 2 eV. The precursor's carbon has no sink in the model's main runs, so any that stays shuts the face, and limits the growth by assumption. A lack of deposition by the precursor alone, or a window's upper end, is therefore no sign that it's stable. In the other limit, if its carbon can also become graphite with no barrier, which may be too easy, the precursor alone first goes on depositing at 50 °C in rev-vdW-DF2. Near or below the simulated amounts of O*, DFT's layers rebuild the face or react, so their saturation is unsure, and a real face may go on reacting.", "rev-vdW-DF2": 373.0, "r²SCAN+rVV10": 348.0, "optB88-vdW": 398.0}, {"member": "Cu(hfac)(vtms)", "note": "None up to 923 K in RPBE. The precursor's carbon has no sink in the model's main runs, so any that stays shuts the face, and limits the growth by assumption. A lack of deposition by the precursor alone, or a window's upper end, is therefore no sign that it's stable. In the other limit, if its carbon can also become graphite with no barrier, which may be too easy, the precursor alone still stops up to 650 °C in rev-vdW-DF2. Other residues, or fragments that don't reach bare C, can still shut the face, so that is no sign of stability either. Near or below the simulated amounts of O*, DFT's layers rebuild the face or react, so their saturation is unsure, and a real face may go on reacting.", "rev-vdW-DF2": 373.0, "r²SCAN+rVV10": 348.0, "optB88-vdW": 398.0}, {"member": "Cu(hfac)2", "note": "None up to 923 K in RPBE. As the precursor lands, a ligand already lets go of much of its hold on the metal, so its binding includes that, and its first barriers aren't those of the whole molecule. Whether a search finds such a form is partly chance, and can make similar precursors' binding differ by over 2 eV. The precursor's carbon has no sink in the model's main runs, so any that stays shuts the face, and limits the growth by assumption. A lack of deposition by the precursor alone, or a window's upper end, is therefore no sign that it's stable. In the other limit, if its carbon can also become graphite with no barrier, which may be too easy, the precursor alone still stops up to 650 °C in rev-vdW-DF2. Other residues, or fragments that don't reach bare C, can still shut the face, so that is no sign of stability either. Near or below the simulated amounts of O*, DFT's layers rebuild the face or react, so their saturation is unsure, and a real face may go on reacting.", "rev-vdW-DF2": 373.0, "r²SCAN+rVV10": 373.0, "optB88-vdW": 398.0}, {"member": "[Cu(Me-amd)]2", "note": "None up to 923 K in RPBE. As the precursor lands, a ligand already lets go of much of its hold on the metal, so its binding includes that, and its first barriers aren't those of the whole molecule. Whether a search finds such a form is partly chance, and can make similar precursors' binding differ by over 2 eV. The precursor's carbon has no sink in the model's main runs, so any that stays shuts the face, and limits the growth by assumption. A lack of deposition by the precursor alone, or a window's upper end, is therefore no sign that it's stable. Near or below the simulated amounts of NH* and N*, DFT's layers rebuild the face or react, so their saturation is unsure, and a real face may go on reacting.", "rev-vdW-DF2": 398.0, "r²SCAN+rVV10": 423.0, "optB88-vdW": 698.0}, {"member": "[Cu(iPr-amd)]2", "note": "Perhaps lower in rev-vdW-DF2 and r²SCAN+rVV10. As the precursor lands, a ligand already lets go of much of its hold on the metal, so its binding includes that, and its first barriers aren't those of the whole molecule. Whether a search finds such a form is partly chance, and can make similar precursors' binding differ by over 2 eV. The precursor's carbon has no sink in the model's main runs, so any that stays shuts the face, and limits the growth by assumption. A lack of deposition by the precursor alone, or a window's upper end, is therefore no sign that it's stable. In the other limit, if its carbon can also become graphite with no barrier, which may be too easy, the precursor alone first goes on depositing at 50 °C in rev-vdW-DF2. Near or below the simulated amounts of NH*, DFT's layers rebuild the face or react, so their saturation is unsure, and a real face may go on reacting.", "rev-vdW-DF2": 323.0, "r²SCAN+rVV10": 323.0, "optB88-vdW": 348.0, "RPBE": 723.0}]}, {"quantity": "the lowest temperature at which the precursor by itself goes on depositing if its carbon can also become graphite with no barrier, in K", "methods_and_checks": ["Our own mean-field simulations of thermal ALD on one face of the film, every 25 °C from 50 to 650 °C, with rate constants from plane-wave DFT: rev-vdW-DF2's structures and vibrations, and each functional's single points. The model has only the film's own surface and buries free carbon only where a quantity says so, so it can miss the decomposition that ends a real window. It assumes that by-products never return, so that an uphill cycle can run, that a dose of Si or B limits itself, and that just one layer of a compound film can react in a cycle, and mixes freely. It also assumes that H and a co-reactant's own species don't crowd the precursor's, though in DFT's layers they do. Many windows rest on that, so a note gives rev-vdW-DF2's value with shared crowding where it differs. Each cycle has its own list of steps, whose choice can change a carbon-bearing precursor's growth hundreds of times, and decide whether there is any. A full layer can jam, since a step's products need their whole size in it, which can give a false lack of growth. Growth counts as the film's where it's near its composition, the precursor doesn't go on depositing with its residues, and no one foreign solid stays favoured, with over one atom a nm² of its foreign elements on the face, through all the doses (in unlimited growth, the precursor's) of the last cycle, or of most of the last ones where they swing. One usually is after some dose, so a real film may be impure. Growth doesn't count as self-limited where a longer dose of the precursor, or of a co-reactant with Al or Zn, was found to raise the deposit steeply, to several layers. All four functionals put every checked deposition from a halide, a carbonyl or RuO4 too far uphill, by about half of its enthalpy's mean size, so a lack of growth, or etching, may be false even where they agree. This model missed our pass mark against published processes (70% of each outcome right, and temperatures within 50 K, better than guessing their median and 75% in order). So did an earlier version, whose cases guided its changes. It ran at its own doses, on flat faces, and is fitted to no case, but wasn't built blind to any. Growth counted, self-limited or not, at any temperature that the paper tried, unless one foreign solid stayed favoured. The figures are rev-vdW-DF2's. Its new cases are too few for a pass. Of 6 processes that grew the metal, it grew it in 3, but all of those are just old cases with one more dose. In 6 that grew an oxide or a nitride, it grew no metal, but nothing else either. For 7 precursors, its temperatures of decomposition were a mean 219 K from the published ones (42% of the absolute temperature; +162 K with its sign), or 120 K (23%; +40 K) if their carbon can become graphite, against 85 K for guessing their median. Many of the published ones are only upper bounds, and one is disputed. On the old cases, which are no test of the changes, it grew the metal in 19 of the 24 that did (RPBE in 4, and rev-vdW-DF2 in 2 if every adsorbate crowds every other), and wrongly in 3 of the 11 that didn't. It was off by 78 K (16%; +58 K) in 18 lowest reported temperatures of growth, against 47 K for guessing, and by 267 K (50%; +255 K) in 8 of decomposition, or 126 K (24%; +37 K) with graphite, against 86 K. Temperatures outside 50 to 650 °C count as those ends, and without graphite 9 of the 15 precursors didn't decompose below 650 °C. Most of the processes that grew the metal burn the ligands of Ru, Rh or Ir, and none confirms the model's growth from a chloride, or of a silicide or an aluminide. The model also missed our pass mark on published processes for Co, Cu, Ni, Pt, W and four nitrides, with no silicide or aluminide among them. They were listed beforehand, but the model was then changed after runs on closely related cycles, and a few weren't calculated. In rev-vdW-DF2 it grew the metal in 13 of 15 that did (7 if every adsorbate crowds every other, and 4 in RPBE), though two of those were only a Cu precursor's own decomposition. The count stayed at 13 until more of nitrogen's steps were added, which made it 14, but that came after these results had been seen, so the gain is no test. It grew the metal in just 2 of 12 more that had been set aside as poorer tests. It grew a conducting nitride in 2 of 10 that did, and only from 450 °C. Of 28 that gave an oxide, another nitride or nothing, it wrongly grew the conductor in 11 (4 with that crowding), and nothing in 14. With O₂ or O₃ as the only co-reactant, all 12 processes of Co, Cu, Ni and W really gave oxides, but it gave the metal in 7. It was off by a mean 122 K (23% of the absolute temperature; +89 K with its sign) in 11 lowest reported temperatures of growth, most of all on the nitrides, against 79 K for guessing their median. In 11 temperatures of decomposition, many only bounds and none on Cu or Ni, it was off by 264 K (51%; +264 K), or 135 K (26%; +84 K) with graphite, against 66 K. Those figures count as 650 °C the 2 that didn't grow below that, and the 7 that didn't decompose (1 with graphite)."], "members": [{"member": "Cu(P(CH3)3)(acac)", "note": "No temperature can be given in RPBE. Perhaps lower in rev-vdW-DF2, r²SCAN+rVV10 and optB88-vdW. At 250 to 275 °C in rev-vdW-DF2; 275 °C in optB88-vdW the deposit rises in step with the precursor's dose, though the precursor alone deposits almost nothing. That run has only the shared steps, and may crowd the precursor's own O, N or Si differently, so either result may be false. The precursor's carbon has no sink in the model's main runs, so any that stays shuts the face, and limits the growth by assumption. A lack of deposition by the precursor alone, or a window's upper end, is therefore no sign that it's stable. In the other limit, if its carbon can also become graphite with no barrier, which may be too easy, the precursor alone first goes on depositing at 50 °C in rev-vdW-DF2. Near or below the simulated amounts of O*, DFT's layers rebuild the face or react, so their saturation is unsure, and a real face may go on reacting.", "rev-vdW-DF2": 323.0, "r²SCAN+rVV10": 323.0, "optB88-vdW": 323.0}, {"member": "Cu(P(CH3)3)Cp", "note": "No temperature can be given in RPBE. With shared crowding, 698 K. As the precursor lands, a ligand already lets go of much of its hold on the metal, so its binding includes that, and its first barriers aren't those of the whole molecule. Whether a search finds such a form is partly chance, and can make similar precursors' binding differ by over 2 eV. The precursor's carbon has no sink in the model's main runs, so any that stays shuts the face, and limits the growth by assumption. A lack of deposition by the precursor alone, or a window's upper end, is therefore no sign that it's stable. In the other limit, if its carbon can also become graphite with no barrier, which may be too easy, the precursor alone first goes on depositing at 400 °C in rev-vdW-DF2."}, {"member": "Cu(acac)2", "note": "No temperature can be given in RPBE. With shared crowding, 748 K. At 275 to 325 °C in rev-vdW-DF2; 300 to 350 °C in r²SCAN+rVV10; 300 to 350 °C in optB88-vdW the deposit rises in step with the precursor's dose, though the precursor alone deposits almost nothing. That run has only the shared steps, and may crowd the precursor's own O, N or Si differently, so either result may be false. As the precursor lands, a ligand already lets go of much of its hold on the metal, so its binding includes that, and its first barriers aren't those of the whole molecule. Whether a search finds such a form is partly chance, and can make similar precursors' binding differ by over 2 eV. The precursor's carbon has no sink in the model's main runs, so any that stays shuts the face, and limits the growth by assumption. A lack of deposition by the precursor alone, or a window's upper end, is therefore no sign that it's stable. In the other limit, if its carbon can also become graphite with no barrier, which may be too easy, the precursor alone first goes on depositing at 450 °C in rev-vdW-DF2. Near or below the simulated amounts of O*, DFT's layers rebuild the face or react, so their saturation is unsure, and a real face may go on reacting.", "rev-vdW-DF2": 723.0, "r²SCAN+rVV10": 723.0, "optB88-vdW": 723.0}, {"member": "Cu(dmap)2", "note": "No temperature can be given in RPBE. Perhaps lower in rev-vdW-DF2, r²SCAN+rVV10 and optB88-vdW. Published ALD with this precursor runs at 80 to 175 °C, so any deposition by itself there, and the unlimited growth that follows from it, are probably false. As the precursor lands, a ligand already lets go of much of its hold on the metal, so its binding includes that, and its first barriers aren't those of the whole molecule. Whether a search finds such a form is partly chance, and can make similar precursors' binding differ by over 2 eV. The precursor's carbon has no sink in the model's main runs, so any that stays shuts the face, and limits the growth by assumption. A lack of deposition by the precursor alone, or a window's upper end, is therefore no sign that it's stable. In the other limit, if its carbon can also become graphite with no barrier, which may be too easy, the precursor alone first goes on depositing at 50 °C in rev-vdW-DF2. Near or below the simulated amounts of NH* and O*, DFT's layers rebuild the face or react, so their saturation is unsure, and a real face may go on reacting.", "rev-vdW-DF2": 323.0, "r²SCAN+rVV10": 323.0, "optB88-vdW": 323.0}, {"member": "Cu(hfac)(cod)", "note": "No temperature can be given in RPBE. Perhaps lower in rev-vdW-DF2, r²SCAN+rVV10 and optB88-vdW. As the precursor lands, a ligand already lets go of much of its hold on the metal, so its binding includes that, and its first barriers aren't those of the whole molecule. Whether a search finds such a form is partly chance, and can make similar precursors' binding differ by over 2 eV. The precursor's carbon has no sink in the model's main runs, so any that stays shuts the face, and limits the growth by assumption. A lack of deposition by the precursor alone, or a window's upper end, is therefore no sign that it's stable. In the other limit, if its carbon can also become graphite with no barrier, which may be too easy, the precursor alone first goes on depositing at 50 °C in rev-vdW-DF2. Near or below the simulated amounts of O*, DFT's layers rebuild the face or react, so their saturation is unsure, and a real face may go on reacting.", "rev-vdW-DF2": 323.0, "r²SCAN+rVV10": 323.0, "optB88-vdW": 323.0}, {"member": "Cu(hfac)(vtms)", "note": "No temperature can be given in rev-vdW-DF2, r²SCAN+rVV10, optB88-vdW and RPBE. The precursor's carbon has no sink in the model's main runs, so any that stays shuts the face, and limits the growth by assumption. A lack of deposition by the precursor alone, or a window's upper end, is therefore no sign that it's stable. In the other limit, if its carbon can also become graphite with no barrier, which may be too easy, the precursor alone still stops up to 650 °C in rev-vdW-DF2. Other residues, or fragments that don't reach bare C, can still shut the face, so that is no sign of stability either. Near or below the simulated amounts of O*, DFT's layers rebuild the face or react, so their saturation is unsure, and a real face may go on reacting."}, {"member": "Cu(hfac)2", "note": "No temperature can be given in rev-vdW-DF2, r²SCAN+rVV10, optB88-vdW and RPBE. As the precursor lands, a ligand already lets go of much of its hold on the metal, so its binding includes that, and its first barriers aren't those of the whole molecule. Whether a search finds such a form is partly chance, and can make similar precursors' binding differ by over 2 eV. The precursor's carbon has no sink in the model's main runs, so any that stays shuts the face, and limits the growth by assumption. A lack of deposition by the precursor alone, or a window's upper end, is therefore no sign that it's stable. In the other limit, if its carbon can also become graphite with no barrier, which may be too easy, the precursor alone still stops up to 650 °C in rev-vdW-DF2. Other residues, or fragments that don't reach bare C, can still shut the face, so that is no sign of stability either. Near or below the simulated amounts of O*, DFT's layers rebuild the face or react, so their saturation is unsure, and a real face may go on reacting."}, {"member": "[Cu(Me-amd)]2", "note": "As the precursor lands, a ligand already lets go of much of its hold on the metal, so its binding includes that, and its first barriers aren't those of the whole molecule. Whether a search finds such a form is partly chance, and can make similar precursors' binding differ by over 2 eV. The precursor's carbon has no sink in the model's main runs, so any that stays shuts the face, and limits the growth by assumption. A lack of deposition by the precursor alone, or a window's upper end, is therefore no sign that it's stable. Near or below the simulated amounts of NH* and N*, DFT's layers rebuild the face or react, so their saturation is unsure, and a real face may go on reacting.", "rev-vdW-DF2": 398.0, "r²SCAN+rVV10": 348.0, "optB88-vdW": 398.0, "RPBE": 698.0}, {"member": "[Cu(iPr-amd)]2", "note": "No temperature can be given in RPBE. Perhaps lower in rev-vdW-DF2, r²SCAN+rVV10 and optB88-vdW. As the precursor lands, a ligand already lets go of much of its hold on the metal, so its binding includes that, and its first barriers aren't those of the whole molecule. Whether a search finds such a form is partly chance, and can make similar precursors' binding differ by over 2 eV. The precursor's carbon has no sink in the model's main runs, so any that stays shuts the face, and limits the growth by assumption. A lack of deposition by the precursor alone, or a window's upper end, is therefore no sign that it's stable. In the other limit, if its carbon can also become graphite with no barrier, which may be too easy, the precursor alone first goes on depositing at 50 °C in rev-vdW-DF2. Near or below the simulated amounts of NH*, DFT's layers rebuild the face or react, so their saturation is unsure, and a real face may go on reacting.", "rev-vdW-DF2": 323.0, "r²SCAN+rVV10": 323.0, "optB88-vdW": 323.0}]}, {"quantity": "the width of the film's window of self-limited growth up to 400 °C, in K (25 for each temperature in it)", "methods_and_checks": ["Our own mean-field simulations of thermal ALD on one face of the film, every 25 °C from 50 to 650 °C, with rate constants from plane-wave DFT: rev-vdW-DF2's structures and vibrations, and each functional's single points. The model has only the film's own surface and buries free carbon only where a quantity says so, so it can miss the decomposition that ends a real window. It assumes that by-products never return, so that an uphill cycle can run, that a dose of Si or B limits itself, and that just one layer of a compound film can react in a cycle, and mixes freely. It also assumes that H and a co-reactant's own species don't crowd the precursor's, though in DFT's layers they do. Many windows rest on that, so a note gives rev-vdW-DF2's value with shared crowding where it differs. Each cycle has its own list of steps, whose choice can change a carbon-bearing precursor's growth hundreds of times, and decide whether there is any. A full layer can jam, since a step's products need their whole size in it, which can give a false lack of growth. Growth counts as the film's where it's near its composition, the precursor doesn't go on depositing with its residues, and no one foreign solid stays favoured, with over one atom a nm² of its foreign elements on the face, through all the doses (in unlimited growth, the precursor's) of the last cycle, or of most of the last ones where they swing. One usually is after some dose, so a real film may be impure. Growth doesn't count as self-limited where a longer dose of the precursor, or of a co-reactant with Al or Zn, was found to raise the deposit steeply, to several layers. All four functionals put every checked deposition from a halide, a carbonyl or RuO4 too far uphill, by about half of its enthalpy's mean size, so a lack of growth, or etching, may be false even where they agree. This model missed our pass mark against published processes (70% of each outcome right, and temperatures within 50 K, better than guessing their median and 75% in order). So did an earlier version, whose cases guided its changes. It ran at its own doses, on flat faces, and is fitted to no case, but wasn't built blind to any. Growth counted, self-limited or not, at any temperature that the paper tried, unless one foreign solid stayed favoured. The figures are rev-vdW-DF2's. Its new cases are too few for a pass. Of 6 processes that grew the metal, it grew it in 3, but all of those are just old cases with one more dose. In 6 that grew an oxide or a nitride, it grew no metal, but nothing else either. For 7 precursors, its temperatures of decomposition were a mean 219 K from the published ones (42% of the absolute temperature; +162 K with its sign), or 120 K (23%; +40 K) if their carbon can become graphite, against 85 K for guessing their median. Many of the published ones are only upper bounds, and one is disputed. On the old cases, which are no test of the changes, it grew the metal in 19 of the 24 that did (RPBE in 4, and rev-vdW-DF2 in 2 if every adsorbate crowds every other), and wrongly in 3 of the 11 that didn't. It was off by 78 K (16%; +58 K) in 18 lowest reported temperatures of growth, against 47 K for guessing, and by 267 K (50%; +255 K) in 8 of decomposition, or 126 K (24%; +37 K) with graphite, against 86 K. Temperatures outside 50 to 650 °C count as those ends, and without graphite 9 of the 15 precursors didn't decompose below 650 °C. Most of the processes that grew the metal burn the ligands of Ru, Rh or Ir, and none confirms the model's growth from a chloride, or of a silicide or an aluminide. The model also missed our pass mark on published processes for Co, Cu, Ni, Pt, W and four nitrides, with no silicide or aluminide among them. They were listed beforehand, but the model was then changed after runs on closely related cycles, and a few weren't calculated. In rev-vdW-DF2 it grew the metal in 13 of 15 that did (7 if every adsorbate crowds every other, and 4 in RPBE), though two of those were only a Cu precursor's own decomposition. The count stayed at 13 until more of nitrogen's steps were added, which made it 14, but that came after these results had been seen, so the gain is no test. It grew the metal in just 2 of 12 more that had been set aside as poorer tests. It grew a conducting nitride in 2 of 10 that did, and only from 450 °C. Of 28 that gave an oxide, another nitride or nothing, it wrongly grew the conductor in 11 (4 with that crowding), and nothing in 14. With O₂ or O₃ as the only co-reactant, all 12 processes of Co, Cu, Ni and W really gave oxides, but it gave the metal in 7. It was off by a mean 122 K (23% of the absolute temperature; +89 K with its sign) in 11 lowest reported temperatures of growth, most of all on the nitrides, against 79 K for guessing their median. In 11 temperatures of decomposition, many only bounds and none on Cu or Ni, it was off by 264 K (51%; +264 K), or 135 K (26%; +84 K) with graphite, against 66 K. Those figures count as 650 °C the 2 that didn't grow below that, and the 7 that didn't decompose (1 with graphite)."], "members": [{"member": "Cu(P(CH3)3)(acac)", "note": "At 250 to 275 °C in rev-vdW-DF2; 275 °C in optB88-vdW the deposit rises in step with the precursor's dose, though the precursor alone deposits almost nothing. That run has only the shared steps, and may crowd the precursor's own O, N or Si differently, so either result may be false. The precursor's carbon has no sink in the model's main runs, so any that stays shuts the face, and limits the growth by assumption. A lack of deposition by the precursor alone, or a window's upper end, is therefore no sign that it's stable. In the other limit, if its carbon can also become graphite with no barrier, which may be too easy, the precursor alone first goes on depositing at 50 °C in rev-vdW-DF2. Near or below the simulated amounts of CN*, NH* and O*, DFT's layers rebuild the face or react, so their saturation is unsure, and a real face may go on reacting.", "rev-vdW-DF2": 0.0, "r²SCAN+rVV10": 0.0, "optB88-vdW": 0.0, "RPBE": 0.0}, {"member": "Cu(P(CH3)3)Cp", "note": "At 350 °C rev-vdW-DF2 favours solid C after Cu(P(CH3)3)Cp, by 1.35 eV an atom; and CuO after O2, by 0.30 eV an atom. The model keeps such atoms on top, for another dose to remove, so a real film may be less pure, or that solid. As the precursor lands, a ligand already lets go of much of its hold on the metal, so its binding includes that, and its first barriers aren't those of the whole molecule. Whether a search finds such a form is partly chance, and can make similar precursors' binding differ by over 2 eV. The precursor's carbon has no sink in the model's main runs, so any that stays shuts the face, and limits the growth by assumption. A lack of deposition by the precursor alone, or a window's upper end, is therefore no sign that it's stable. In the other limit, if its carbon can also become graphite with no barrier, which may be too easy, the precursor alone first goes on depositing at 400 °C in rev-vdW-DF2. Near or below the simulated amounts of CN*, NH* and O*, DFT's layers rebuild the face or react, so their saturation is unsure, and a real face may go on reacting.", "RPBE": 0.0}, {"member": "Cu(acac)2", "note": "With shared crowding, 50 K. At 250 °C rev-vdW-DF2 favours solid C after Cu(acac)2, by 1.32 eV an atom; and CuO after O2, by 0.36 eV an atom. The model keeps such atoms on top, for another dose to remove, so a real film may be less pure, or that solid. At 275 to 325 °C in rev-vdW-DF2; 300 to 350 °C in r²SCAN+rVV10; 300 to 350 °C in optB88-vdW the deposit rises in step with the precursor's dose, though the precursor alone deposits almost nothing. That run has only the shared steps, and may crowd the precursor's own O, N or Si differently, so either result may be false. As the precursor lands, a ligand already lets go of much of its hold on the metal, so its binding includes that, and its first barriers aren't those of the whole molecule. Whether a search finds such a form is partly chance, and can make similar precursors' binding differ by over 2 eV. The precursor's carbon has no sink in the model's main runs, so any that stays shuts the face, and limits the growth by assumption. A lack of deposition by the precursor alone, or a window's upper end, is therefore no sign that it's stable. In the other limit, if its carbon can also become graphite with no barrier, which may be too easy, the precursor alone first goes on depositing at 450 °C in rev-vdW-DF2. Near or below the simulated amounts of CN*, NH* and O*, DFT's layers rebuild the face or react, so their saturation is unsure, and a real face may go on reacting.", "RPBE": 0.0}, {"member": "Cu(dmap)2", "note": "Published ALD with this precursor runs at 80 to 175 °C, so any deposition by itself there, and the unlimited growth that follows from it, are probably false. As the precursor lands, a ligand already lets go of much of its hold on the metal, so its binding includes that, and its first barriers aren't those of the whole molecule. Whether a search finds such a form is partly chance, and can make similar precursors' binding differ by over 2 eV. The precursor's carbon has no sink in the model's main runs, so any that stays shuts the face, and limits the growth by assumption. A lack of deposition by the precursor alone, or a window's upper end, is therefore no sign that it's stable. In the other limit, if its carbon can also become graphite with no barrier, which may be too easy, the precursor alone first goes on depositing at 50 °C in rev-vdW-DF2. Near or below the simulated amounts of NH* and O*, DFT's layers rebuild the face or react, so their saturation is unsure, and a real face may go on reacting.", "rev-vdW-DF2": 0.0, "r²SCAN+rVV10": 0.0, "optB88-vdW": 0.0, "RPBE": 0.0}, {"member": "Cu(hfac)(cod)", "note": "With shared crowding, 50 K. At 350 °C rev-vdW-DF2 favours solid C after Cu(hfac)(cod), by 1.54 eV an atom; and C after O2, by 2.12 eV an atom. The model keeps such atoms on top, for another dose to remove, so a real film may be less pure, or that solid. As the precursor lands, a ligand already lets go of much of its hold on the metal, so its binding includes that, and its first barriers aren't those of the whole molecule. Whether a search finds such a form is partly chance, and can make similar precursors' binding differ by over 2 eV. The precursor's carbon has no sink in the model's main runs, so any that stays shuts the face, and limits the growth by assumption. A lack of deposition by the precursor alone, or a window's upper end, is therefore no sign that it's stable. In the other limit, if its carbon can also become graphite with no barrier, which may be too easy, the precursor alone first goes on depositing at 50 °C in rev-vdW-DF2. Growth counts as self-limited at 175 to 650 °C in rev-vdW-DF2; 175 to 650 °C in r²SCAN+rVV10; 350 to 650 °C in optB88-vdW, though it's unlimited at a lower temperature. Only thresholds tell the two apart, so it may still rise in step with the dose. Such swings need the model's uniform layer, and may not be real. Near or below the simulated amounts of NH* and O*, DFT's layers rebuild the face or react, so their saturation is unsure, and a real face may go on reacting.", "optB88-vdW": 50.0, "RPBE": 0.0}, {"member": "Cu(hfac)(vtms)", "note": "With shared crowding, 50 K. At 300 °C rev-vdW-DF2 favours solid C after Cu(hfac)(vtms), by 1.77 eV an atom; and CuO after O2, by 0.33 eV an atom; and C after NH3, by 0.71 eV an atom. The model keeps such atoms on top, for another dose to remove, so a real film may be less pure, or that solid. The precursor's carbon has no sink in the model's main runs, so any that stays shuts the face, and limits the growth by assumption. A lack of deposition by the precursor alone, or a window's upper end, is therefore no sign that it's stable. In the other limit, if its carbon can also become graphite with no barrier, which may be too easy, the precursor alone still stops up to 650 °C in rev-vdW-DF2. Other residues, or fragments that don't reach bare C, can still shut the face, so that is no sign of stability either. Such swings need the model's uniform layer, and may not be real. Near or below the simulated amounts of NH* and O*, DFT's layers rebuild the face or react, so their saturation is unsure, and a real face may go on reacting.", "RPBE": 0.0}, {"member": "Cu(hfac)2", "note": "With shared crowding, 75 K. At 400 °C rev-vdW-DF2 favours solid C after Cu(hfac)2, by 1.39 eV an atom; and C after O2, by 2.07 eV an atom. The model keeps such atoms on top, for another dose to remove, so a real film may be less pure, or that solid. As the precursor lands, a ligand already lets go of much of its hold on the metal, so its binding includes that, and its first barriers aren't those of the whole molecule. Whether a search finds such a form is partly chance, and can make similar precursors' binding differ by over 2 eV. The precursor's carbon has no sink in the model's main runs, so any that stays shuts the face, and limits the growth by assumption. A lack of deposition by the precursor alone, or a window's upper end, is therefore no sign that it's stable. In the other limit, if its carbon can also become graphite with no barrier, which may be too easy, the precursor alone still stops up to 650 °C in rev-vdW-DF2. Other residues, or fragments that don't reach bare C, can still shut the face, so that is no sign of stability either. Such swings need the model's uniform layer, and may not be real. Near or below the simulated amounts of NH* and O*, DFT's layers rebuild the face or react, so their saturation is unsure, and a real face may go on reacting.", "RPBE": 0.0}, {"member": "[Cu(Me-amd)]2", "note": "As the precursor lands, a ligand already lets go of much of its hold on the metal, so its binding includes that, and its first barriers aren't those of the whole molecule. Whether a search finds such a form is partly chance, and can make similar precursors' binding differ by over 2 eV. The precursor's carbon has no sink in the model's main runs, so any that stays shuts the face, and limits the growth by assumption. A lack of deposition by the precursor alone, or a window's upper end, is therefore no sign that it's stable. Near or below the simulated amounts of NH* and N*, DFT's layers rebuild the face or react, so their saturation is unsure, and a real face may go on reacting.", "rev-vdW-DF2": 0.0, "r²SCAN+rVV10": 0.0, "optB88-vdW": 0.0, "RPBE": 0.0}, {"member": "[Cu(iPr-amd)]2", "note": "As the precursor lands, a ligand already lets go of much of its hold on the metal, so its binding includes that, and its first barriers aren't those of the whole molecule. Whether a search finds such a form is partly chance, and can make similar precursors' binding differ by over 2 eV. The precursor's carbon has no sink in the model's main runs, so any that stays shuts the face, and limits the growth by assumption. A lack of deposition by the precursor alone, or a window's upper end, is therefore no sign that it's stable. In the other limit, if its carbon can also become graphite with no barrier, which may be too easy, the precursor alone first goes on depositing at 50 °C in rev-vdW-DF2. Near or below the simulated amounts of NH* and O*, DFT's layers rebuild the face or react, so their saturation is unsure, and a real face may go on reacting.", "rev-vdW-DF2": 0.0, "r²SCAN+rVV10": 0.0, "optB88-vdW": 0.0, "RPBE": 0.0}, {"member": "[CuCl]3", "note": "At 350 °C rev-vdW-DF2 favours solid CuO after O2, by 0.27 eV an atom. The model keeps such atoms on top, for another dose to remove, so a real film may be less pure, or that solid. For this halide the functionals may err downhill. rev-vdW-DF2's enthalpy of 1/4 [CuCl]4(g) → Cu(s) + 1/2 Cl2(g) at 25 °C is 0.72 eV, 28% under ωB97M-V's 1.00 (which uses the metal's measured sublimation), and optB88-vdW's is near it. So their growth, above all by the precursor alone, may be false or begin too cold. In rev-vdW-DF2 CuCl's dose is over 10,000 times its vapour pressure at 50 °C, so it would probably just condense there. The model doesn't let it, so any growth there may be false. Near or below the simulated amounts of NH* and N*, DFT's layers rebuild the face or react, so their saturation is unsure, and a real face may go on reacting.", "optB88-vdW": 175.0, "RPBE": 0.0}, {"member": "[CuI]3", "note": "With shared crowding, 275 K. At 300 °C rev-vdW-DF2 favours solid CuO after O2, by 0.33 eV an atom. The model keeps such atoms on top, for another dose to remove, so a real film may be less pure, or that solid. For this halide the functionals may err downhill. rev-vdW-DF2's enthalpy of 1/4 [CuI]4(g) → Cu(s) + 1/2 I2(g) at 25 °C is 0.16 eV, 62% under ωB97M-V's 0.42 (which uses the metal's measured sublimation), and optB88-vdW's is near it. So their growth, above all by the precursor alone, may be false or begin too cold. In rev-vdW-DF2 CuI's dose is over 10,000 times its vapour pressure at 50 to 175 °C, so it would probably just condense there. The model doesn't let it, so any growth there may be false. Near or below the simulated amounts of NH*, N* and O*, DFT's layers rebuild the face or react, so their saturation is unsure, and a real face may go on reacting."}]}]}